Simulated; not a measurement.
{"formula": "Zr3Ti3CoAs2", "space_group": "P-62m", "property": "electric field gradients and quadrupole couplings", "method": {"name": "r²SCAN", "program": "dft", "known_error": "In our tests on 74 crystals, 83 quadrupole couplings of various elements lay typically 10% from the measured ones, and within 25% four times in five, though small ones can be far off."}, "notes": ["The gradients are for atoms at rest. Vzz is the tensor's principal value of largest size. A coupling is the size of eQVzz/h, for the isotope's tabulated quadrupole moment Q (Stone, IAEA, INDC(NDS)-0833, 2021).", "The remaining notes are on the crystal's structure and ground state.", "r²SCAN puts the magnetic metals Cr, Fe and Co too low in energy beside many of their compounds, so one that has been made can seem unstable, most of all where that element is among its competing phases."], "caution": "Some of these results are doubtful; see the notes after them.", "values": {"sites": {"Zr": {"Vzz_1e21_V_per_m2": -4.67, "asymmetry": 0.74, "isotope": "91Zr", "quadrupole_coupling_size_MHz": 19.9, "highest_NQR_line_MHz": 5.5}, "Ti": {"Vzz_1e21_V_per_m2": -1.82, "asymmetry": 0.87, "isotope": "49Ti", "quadrupole_coupling_size_MHz": 10.9, "highest_NQR_line_MHz": 2.14}, "Co": {"Vzz_1e21_V_per_m2": 5.79, "asymmetry": 0.0, "isotope": "59Co", "quadrupole_coupling_size_MHz": 58.8, "highest_NQR_line_MHz": 12.6}, "As": {"Vzz_1e21_V_per_m2": -3.02, "asymmetry": 0.0, "Vzz_axis": "along c", "isotope": "75As", "quadrupole_coupling_size_MHz": 22.7, "highest_NQR_line_MHz": 11.4}}}, "structure": {"cell": {"a": 7.143, "c": 3.543}, "sites": [["Zr", "3f", 0.4095, 0, 0], ["Ti", "3g", 0.7624, 0, 0.5], ["Co", "1a", 0, 0, 0], ["As", "2d", "1/3", "2/3", 0.5]], "relaxed_in": "r²SCAN", "starting_structure": "a calculated one from the Open Quantum Materials Database"}, "ground_state": {"method": "r²SCAN", "program": "dft", "energy_above_hull_meV_per_atom": 16, "magnetic_order": "none"}, "notes_on_the_results": {"notes": ["By Löwdin's projections, As's p orbital along the axis of Vzz holds 1.31 electrons, and the two across it 1.31 each on average. These counts move charge from anions to cations, so they compare only between sites with like neighbours, and to about 0.03 electron. In our tests an imbalance of under 0.2 electron followed the gradient poorly.", "At Zr, Ti and Co, a coarser mesh of k-points may change the gradient by up to a quarter, or by 0.04 × 10²¹ V/m² where it is small.", "Where the asymmetry is near 1, Vzz's sign and axis say little."]}, "run_times": {"this_property": ["r²SCAN single point with electric field gradients (9 atoms, 3,312 k-points): 31 s on 16 vCPUs (AMD EPYC).", "r²SCAN single point with electric field gradients (9 atoms, 1,458 k-points): 47 s on 4 vCPUs (AMD EPYC).", "r²SCAN single point (9 atoms, 686 k-points): 34 s on 4 vCPUs (AMD EPYC).", "Together these used 14 vCPU-minutes."]}}